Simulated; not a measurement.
{"formula": "Cs2HfBi2", "space_group": "Ibam", "property": "relaxed structure and formation energy", "method": {"name": "r²SCAN+rVV10", "program": "dft"}, "notes": ["A learned potential took the relaxation's first steps, and DFT finished it. No distortion of lower symmetry was looked for, except any that an order of spins or orbitals brings, so the crystal may be unstable against one.", "The values with spin–orbit coupling rest on a further run, with no atom moved. All the others leave it out.", "The hull is built from a list of measured and predicted phases of these elements, in the same method. Most of those were relaxed by a learned potential and then loosely by DFT, which in a few left the potential's cell as it was.", "In our tests the cohesive energies of 22 transition metals missed by 0.4 eV per atom on average, and a compound carries its elements' errors in proportion.", "Without spin–orbit coupling, which lowers free atoms of Tl, Pb, Bi and Po, the cohesive energy is too high.", "The formation energy is relative to bcc Cs, hcp Hf and rhombohedral Bi.", "Our list of phases has no other structure of this formula, so none was compared.", "Its two gaps alone don't show whether spin–orbit coupling has inverted the bands.", "Without spin–orbit coupling, the gap in r²SCAN+rVV10 of a compound of Pb, Bi or Po can be far wider than the real one, as it is in PbTe and Bi₂Te₃."], "caution": "Some of these results are doubtful; see the notes after them.", "values": {"formation_energy_eV_per_atom": -0.464, "energy_above_hull_meV_per_atom": 0, "cohesive_energy_eV_per_atom": 3.13, "band_gap_eV": 0.4, "gap_is_direct": false, "least_direct_gap_eV": 0.48, "density_g_per_cm3": 6.0, "volume_Å3_per_atom": 47.73, "magnetic_order": "none", "formation_energy_with_spin_orbit_eV_per_atom": -0.459, "band_gap_with_spin_orbit_eV": 0.31, "least_direct_gap_with_spin_orbit_eV": 0.39, "dimensions_of_bonding": 3, "is_polar": false, "nearest_neighbours_Å": {"Hf–Bi": 2.87, "Cs–Bi": 3.9}, "neighbours": {"Cs": "6 Bi at 3.90 to 4.50 Å, 2 Hf at 4.16 Å and 2 Cs at 4.44 Å", "Hf": "4 Bi at 2.87 Å, 2 Hf at 3.65 Å and 4 Cs at 4.16 Å", "Bi": "2 Hf at 2.87 Å (79° apart), 6 Cs at 3.90 to 4.50 Å and 1 Bi at 4.43 Å"}, "lowest_mixture_of_other_formulas": [{"formula": "CsBi", "space_group": "P2_1/c", "share_of_atoms": 0.4, "formation_energy_eV_per_atom": -0.541, "structure_is_from": "the Materials Project"}, {"formula": "Cs2Bi", "space_group": "Pnma", "share_of_atoms": 0.3, "formation_energy_eV_per_atom": -0.561, "structure_is_by_analogy": true}, {"formula": "Hf2Bi", "space_group": "C2/m", "share_of_atoms": 0.3, "formation_energy_eV_per_atom": -0.239, "structure_is_from": "the Materials Project"}], "energy_above_that_mixture_meV_per_atom": -7}, "structure": {"cell": {"a": 8.337, "b": 15.682, "c": 7.301}, "sites": [["Cs", "8j", 0.1512, 0.3497, 0], ["Hf", "4a", 0, 0, 0.25], ["Bi", "8j", 0.1838, 0.1018, 0]], "relaxed_in": "r²SCAN+rVV10", "before_relaxation": {"source": "a guess, made by putting other elements into another crystal's structure, and relaxing or resizing it with learned potentials", "space_group": "Ibam", "cell": {"a": 8.414, "b": 15.978, "c": 7.439}, "sites": [["Cs", "8j", 0.1602, 0.3518, 0], ["Hf", "4a", 0, 0, 0.25], ["Bi", "8j", 0.1814, 0.0999, 0]]}}, "notes_on_the_results": {"notes": ["With a gap as narrow as this crystal's, r²SCAN+rVV10 can put the wrong valley lowest, as it does in Ge.", "The relaxed crystal is itself among the listed phases, one built by analogy with a form of Cs₂ZrBi₂.", "No moments survive from a start with parallel spins.", "The band gap is indirect, from the zone-boundary point k = (0, 1, 0) to a point near k = (0.56, 0, 0). The least direct gap lies at a point near k = (0.2, 1, 0). Here k is in the reciprocal axes of the conventional cell."], "on_the_method": {"known_error": "On compounds with a large volume per atom in our tests, it missed measured formation enthalpies by 0.06 eV per atom and volumes by 1.7% on average. Its competing phases and elements may have used any of our builds. Put on one zero, their energies agreed within 0.13 meV per atom in nine of ten, but about one magnetic run in fifty ended in another state."}}, "run_times": {"relaxation_and_ground_state": ["The learned potential PET-MAD, first guess at the structure, which DFT may not use (10 atoms): 9 s on 4 vCPUs (AMD EPYC).", "r²SCAN+rVV10 single point, 3 runs (10 atoms): from 15 s (32 k-points) to 30 s (128 k-points) on 4 vCPUs (Intel Xeon), summing to 69 s.", "r²SCAN+rVV10 relaxation, 2 runs (10 atoms): 12 s (75 k-points, 2 steps) and 16 s (48 k-points, 7 steps) on 16 vCPUs (Intel Xeon).", "r²SCAN+rVV10 single point with band energies (10 atoms, 48 k-points, bands at 63 k-points): 28 s on 16 vCPUs (Intel Xeon).", "r²SCAN+rVV10 single point with band energies (10 atoms, 48 k-points, bands at 18 k-points): 24 s on 4 vCPUs (Intel Xeon).", "r²SCAN+rVV10+SOC single point with band energies, 2 runs (10 atoms, 32 k-points): 35 s (bands at 12 k-points) and 46 s (with a search for the band edges over many further k-points) on 16 vCPUs (Intel Xeon).", "Together these used 43 vCPU-minutes."]}}